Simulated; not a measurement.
{"formula": "Ba2TiGe2O8", "space_group": "P4bm", "property": "infrared spectrum", "method": {"name": "r²SCAN, from the harmonic vibrations at Γ and the Born charges", "program": "dft", "known_error": "In our tests of r²SCAN on 200 measured infrared and Raman lines of 41 crystals, half of the frequencies were within 1.6% and nine in ten within 7%, soft ones worst, but no intensity was compared with a measurement."}, "notes": ["By symmetry, the optical modes are 6B1 + 10B2, seen in Raman spectra alone; 11A1 + 20E, seen in both Raman and infrared spectra; and 8A2, seen in neither.", "Only a few kinds of bond are examined in naming a mode's motion, so it may also stretch others.", "The lines are at their harmonic, transverse frequencies. Stability away from Γ wasn't calculated. Intensities are areas, averaged over directions and for a mole of the formula as it's written. A relative one has the largest as 100, and is null where symmetry forbids the line. Brackets give the direction of the field that is absorbed. Only the main shares of the kinetic energy are given.", "The remaining notes are on the crystal's structure and ground state.", "A measured crystal that otherwise matches it is reported with a distortion to a lower symmetry, which the calculated one lacks.", "In a wide-gap oxide of Ti, V, Nb, Ta, Mo or W, the gap in r²SCAN is typically 0 to 15% below the measured edge of absorption, by our tests."], "caution": "Some of these results are doubtful; see the notes after them.", "values": {"infrared_active_lines": 31, "strongest_line_cm-1": 743, "its_intensity_km_per_mol": 1776, "total_intensity_km_per_mol": 8785, "highest_polar_longitudinal_frequency_cm-1": 935, "lines": [{"frequency_cm-1": 34, "symmetry": "B1", "relative_intensity": null, "raman_active": true, "kinetic_energy": "Ba 100%"}, {"frequency_cm-1": 35, "symmetry": "E (⊥ c)", "relative_intensity": 10, "raman_active": true, "kinetic_energy": "Ba 59%, O 27%"}, {"frequency_cm-1": 49, "symmetry": "A2", "relative_intensity": null, "raman_active": false, "kinetic_energy": "Ba 57%, O 41%"}, {"frequency_cm-1": 71, "symmetry": "E (⊥ c)", "relative_intensity": 1, "raman_active": true, "kinetic_energy": "Ba 78%"}, {"frequency_cm-1": 75, "symmetry": "A2", "relative_intensity": null, "raman_active": false, "kinetic_energy": "O 43%, Ba 31%"}, {"frequency_cm-1": 89, "symmetry": "B2", "relative_intensity": null, "raman_active": true, "kinetic_energy": "Ba 98%"}, {"frequency_cm-1": 91, "symmetry": "A1 (∥ c)", "relative_intensity": 0, "raman_active": true, "kinetic_energy": "Ba 86%"}, {"frequency_cm-1": 96, "symmetry": "E (⊥ c)", "relative_intensity": 0, "raman_active": true, "kinetic_energy": "O 58%, Ge 18%, Ti 16%"}, {"frequency_cm-1": 108, "symmetry": "E (⊥ c)", "relative_intensity": 5, "raman_active": true, "kinetic_energy": "Ba 77%"}, {"frequency_cm-1": 112, "symmetry": "B2", "relative_intensity": null, "raman_active": true, "kinetic_energy": "Ge 56%, O 40%"}, {"frequency_cm-1": 118, "symmetry": "A1 (∥ c)", "relative_intensity": 12, "raman_active": true, "kinetic_energy": "Ba 48%, O 30%"}, {"frequency_cm-1": 132, "symmetry": "E (⊥ c)", "relative_intensity": 1, "raman_active": true, "kinetic_energy": "O 44%, Ge 37%, Ba 17%"}, {"frequency_cm-1": 133, "symmetry": "B1", "relative_intensity": null, "raman_active": true, "kinetic_energy": "O 56%, Ge 44%"}, {"frequency_cm-1": 137, "symmetry": "B2", "relative_intensity": null, "raman_active": true, "kinetic_energy": "Ba 95%"}, {"frequency_cm-1": 137, "symmetry": "A2", "relative_intensity": null, "raman_active": false, "kinetic_energy": "O 74%, Ti 15%"}, {"frequency_cm-1": 152, "symmetry": "E (⊥ c)", "relative_intensity": 0, "raman_active": true, "kinetic_energy": "O 58%, Ge 37%"}, {"frequency_cm-1": 170, "symmetry": "E (⊥ c)", "relative_intensity": 0, "raman_active": true, "kinetic_energy": "O 86%"}, {"frequency_cm-1": 171, "symmetry": "E (⊥ c)", "relative_intensity": 2, "raman_active": true, "kinetic_energy": "O 50%, Ge 44%"}, {"frequency_cm-1": 182, "symmetry": "A1 (∥ c)", "relative_intensity": 0, "raman_active": true, "kinetic_energy": "O 50%, Ge 31%"}, {"frequency_cm-1": 196, "symmetry": "A2", "relative_intensity": null, "raman_active": false, "kinetic_energy": "O 42%, Ge 31%, Ti 27%"}, {"frequency_cm-1": 197, "symmetry": "A1 (∥ c)", "relative_intensity": 2, "raman_active": true, "kinetic_energy": "O 65%, Ge 21%"}, {"frequency_cm-1": 216, "symmetry": "B2", "relative_intensity": null, "raman_active": true, "kinetic_energy": "O 52%, Ge 47%"}, {"frequency_cm-1": 225, "symmetry": "E (⊥ c)", "relative_intensity": 5, "raman_active": true, "kinetic_energy": "O 88%"}, {"frequency_cm-1": 238, "symmetry": "A1 (∥ c)", "relative_intensity": 0, "raman_active": true, "kinetic_energy": "O 56%, Ti 25%, Ge 18%"}, {"frequency_cm-1": 253, "symmetry": "E (⊥ c)", "relative_intensity": 0, "raman_active": true, "kinetic_energy": "O 90%"}, {"frequency_cm-1": 277, "symmetry": "B1", "relative_intensity": null, "raman_active": true, "kinetic_energy": "O 79%, Ge 21%"}, {"frequency_cm-1": 292, "symmetry": "E (⊥ c)", "relative_intensity": 93, "raman_active": true, "kinetic_energy": "O 77%, Ge 16%"}, {"frequency_cm-1": 307, "symmetry": "E (⊥ c)", "relative_intensity": 52, "raman_active": true, "kinetic_energy": "O 71%, Ti 25%"}, {"frequency_cm-1": 313, "symmetry": "A2", "relative_intensity": null, "raman_active": false, "kinetic_energy": "O 60%, Ge 38%"}, {"frequency_cm-1": 340, "symmetry": "B2", "relative_intensity": null, "raman_active": true, "kinetic_energy": "O 78%, Ge 22%"}, {"frequency_cm-1": 342, "symmetry": "B1", "relative_intensity": null, "raman_active": true, "kinetic_energy": "O 93%"}, {"frequency_cm-1": 350, "symmetry": "E (⊥ c)", "relative_intensity": 0, "raman_active": true, "kinetic_energy": "O 85%"}, {"frequency_cm-1": 358, "symmetry": "B1", "relative_intensity": null, "raman_active": true, "kinetic_energy": "O 87%"}, {"frequency_cm-1": 363, "symmetry": "A1 (∥ c)", "relative_intensity": 0, "raman_active": true, "kinetic_energy": "O 68%, Ge 32%"}, {"frequency_cm-1": 376, "symmetry": "E (⊥ c)", "relative_intensity": 13, "raman_active": true, "kinetic_energy": "O 72%, Ti 21%"}, {"frequency_cm-1": 381, "symmetry": "B2", "relative_intensity": null, "raman_active": true, "kinetic_energy": "O 93%"}, {"frequency_cm-1": 441, "symmetry": "E (⊥ c)", "relative_intensity": 15, "raman_active": true, "kinetic_energy": "Ti 40%, O 40%, Ge 20%", "motion": "stretches Ti–O"}, {"frequency_cm-1": 448, "symmetry": "A2", "relative_intensity": null, "raman_active": false, "kinetic_energy": "O 80%"}, {"frequency_cm-1": 458, "symmetry": "B2", "relative_intensity": null, "raman_active": true, "kinetic_energy": "O 85%, Ge 15%"}, {"frequency_cm-1": 468, "symmetry": "A1 (∥ c)", "relative_intensity": 7, "raman_active": true, "kinetic_energy": "O 74%, Ge 18%"}, {"frequency_cm-1": 480, "symmetry": "E (⊥ c)", "relative_intensity": 2, "raman_active": true, "kinetic_energy": "O 52%, Ti 34%"}, {"frequency_cm-1": 506, "symmetry": "B2", "relative_intensity": null, "raman_active": true, "kinetic_energy": "O 74%, Ge 26%"}, {"frequency_cm-1": 508, "symmetry": "A1 (∥ c)", "relative_intensity": 27, "raman_active": true, "kinetic_energy": "O 77%, Ge 22%"}, {"frequency_cm-1": 710, "symmetry": "B1", "relative_intensity": null, "raman_active": true, "kinetic_energy": "O 85%", "motion": "stretches Ge–O"}, {"frequency_cm-1": 741, "symmetry": "E (⊥ c)", "relative_intensity": 74, "raman_active": true, "kinetic_energy": "O 87%", "motion": "stretches Ge–O"}, {"frequency_cm-1": 743, "symmetry": "E (⊥ c)", "relative_intensity": 100, "raman_active": true, "kinetic_energy": "O 91%", "motion": "stretches Ge–O"}, {"frequency_cm-1": 787, "symmetry": "E (⊥ c)", "relative_intensity": 3, "raman_active": true, "kinetic_energy": "O 83%, Ge 17%", "motion": "stretches Ge–O"}, {"frequency_cm-1": 791, "symmetry": "B2", "relative_intensity": null, "raman_active": true, "kinetic_energy": "O 81%, Ge 19%", "motion": "stretches Ge–O"}, {"frequency_cm-1": 796, "symmetry": "A1 (∥ c)", "relative_intensity": 26, "raman_active": true, "kinetic_energy": "O 85%", "motion": "stretches Ge–O"}, {"frequency_cm-1": 813, "symmetry": "B2", "relative_intensity": null, "raman_active": true, "kinetic_energy": "O 95%", "motion": "stretches Ge–O"}, {"frequency_cm-1": 840, "symmetry": "A2", "relative_intensity": null, "raman_active": false, "kinetic_energy": "O 78%, Ti 16%", "motion": "stretches Ti–O and Ge–O"}, {"frequency_cm-1": 857, "symmetry": "A1 (∥ c)", "relative_intensity": 14, "raman_active": true, "kinetic_energy": "O 81%, Ti 17%", "motion": "stretches Ti–O"}, {"frequency_cm-1": 879, "symmetry": "E (⊥ c)", "relative_intensity": 0, "raman_active": true, "kinetic_energy": "O 94%", "motion": "stretches Ge–O"}, {"frequency_cm-1": 900, "symmetry": "A2", "relative_intensity": null, "raman_active": false, "kinetic_energy": "O 83%", "motion": "stretches Ti–O and Ge–O"}, {"frequency_cm-1": 901, "symmetry": "A1 (∥ c)", "relative_intensity": 29, "raman_active": true, "kinetic_energy": "O 86%", "motion": "stretches Ti–O and Ge–O"}]}, "structure": {"cell": {"a": 8.762, "c": 5.366}, "sites": [["Ba", "4c", 0.172, 0.672, 0], ["Ti", "2a", 0, 0, 0.4425], ["Ge", "4c", 0.3681, 0.8681, 0.4784], ["O", "2a", 0, 0, 0.7568], ["O", "2b", 0.5, 0, 0.3416], ["O", "4c", 0.3729, 0.8729, 0.7971], ["O", "8d", 0.0807, 0.1985, 0.3297]], "relaxed_in": "r²SCAN", "starting_structure": "a calculated one from the Materials Project"}, "ground_state": {"method": "r²SCAN", "program": "dft", "energy_above_hull_meV_per_atom": 9, "magnetic_order": "none"}, "notes_on_the_results": {"notes": ["The second strongest line, at 292 cm⁻¹, is 93% as strong as the strongest, so a small error could make them change places.", "The Born charges, as means over directions and each element's atoms, are 2.73 for Ba, 3.97 for Ti, 3.20 for Ge and −1.98 for O. A line's dipole needn't follow from the mean Born charges, since their principal values run from 2.83 to 4.55 for Ti and from −3.44 to −1.05 for O.", "The stiffness against its softest strain is too small, or too uncertain, to tell whether the structure is mechanically stable."]}, "run_times": {"this_property": ["r²SCAN DFPT Γ-point phonons, permittivity and Born charges with their ground state (26 atoms, 24 k-points, further k-points of its own for the field's response): 95 s on 16 vCPUs (AMD EPYC)."]}}